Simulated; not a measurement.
{"formula": "Ca2HgO2Br2", "space_group": "C2/m", "property": "band gap under pressure", "method": {"name": "r²SCAN, from cells of slightly less and more volume with the shape and atoms relaxed, at 0 K", "program": "dft", "known_error": "In our tests of r²SCAN on nine mostly stiff crystals without moments, the gap's dE/d ln V was on average 1.0 eV from the measured one and its dE/dP 7 meV per GPa, though a soft crystal's error per GPa can be many times that."}, "notes": ["The slopes leave out spin–orbit coupling, which can change them.", "The remaining notes are on the crystal's structure and ground state.", "The gap in r²SCAN is typically 20 to 30% too narrow, by our tests."], "caution": "Some of these results are doubtful; see the notes after them.", "values": {"gap_slope_with_pressure_meV_per_GPa": 77.0, "gap_slope_with_log_volume_eV": -3.47, "least_direct_gap_slope_with_log_volume_eV": null, "hydrostatic_bulk_modulus_GPa": 45.1}, "structure": {"cell": {"a": 11.999, "b": 3.774, "c": 8.167, "beta": 126.68}, "sites": [["Ca", "4i", 0.1814, 0, 0.7756], ["Hg", "2a", 0, 0, 0], ["O", "4i", 0.1913, 0, 0.0687], ["Br", "4i", 0.4213, 0, 0.6176]], "relaxed_in": "r²SCAN", "starting_structure": "a calculated one from the Alexandria database"}, "ground_state": {"method": "r²SCAN", "program": "dft", "energy_above_hull_meV_per_atom": 0, "band_gap_eV": 3.49, "band_gap_with_spin_orbit_eV": 3.44, "magnetic_order": "none"}, "notes_on_the_results": {"notes": ["With 2% less and more volume (steps of 0.02 in ln V), and the shape and atoms relaxed, the pressure changes by +0.97 and −0.83 GPa, which is a bulk modulus of 45.1 GPa. Each 1% of volume changes a by 0.21%, b by 0.29% and c by 0.58%, and the angles too.", "The r²SCAN gap changes by +69 meV when squeezed and by −70 meV when stretched, so dE/d ln V is −3.47 eV and dE/dP is 77.0 meV per GPa.", "The least direct gap changes by +76 meV when squeezed and by −94 meV when stretched. Those make no single slope. The squeezed side alone gives a dE/d ln V of −3.78 eV and the stretched side −4.72, and neither counts as a result."]}, "run_times": {"this_property": ["r²SCAN relaxation in a fixed cell, 9 runs (7 atoms, 288 k-points): from 5 s (3 steps) to 34 s (5 steps) on 16 vCPUs, summing to 1.8 min.", "r²SCAN single point with band energies, 3 runs (7 atoms, 72 k-points, bands at 76 k-points): 13 s each on 4 vCPUs (Intel Xeon), summing to 39 s.", "Together these used 32 vCPU-minutes."]}}